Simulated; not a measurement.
{"formula": "Ba2Pd2Ga", "space_group": "Fdd2", "property": "electric field gradients and quadrupole couplings", "method": {"name": "r²SCAN", "program": "our DFT code", "known_error": "In our tests on 74 crystals, 83 quadrupole couplings of various elements lay typically 10% from the measured ones, and within 25% four times in five, though small ones can be far off."}, "notes": ["The gradients are for atoms at rest. Vzz is the tensor's principal value of largest size. A coupling is the size of eQVzz/h, for the isotope's tabulated quadrupole moment Q (Stone, IAEA, INDC(NDS)-0833, 2021).", "The gradient at Pd is what is left of large parts that cancel. In our repeats of gradients over 0.3 × 10²¹ V/m² that passed our other checks, our DFT code's and VASP's sizes differed by over a quarter at 3 of 36 sites of Pd and 12 of 55 of Pt."], "caution": "Some of these results are doubtful; see the notes after them.", "structure": {"cell": {"a": 10.725, "b": 16.057, "c": 6.213}, "sites": [["Ba", "16b", 0.0804, 0.1997, 0], ["Pd", "16b", 0.0908, 0.1292, 0.4929], ["Ga", "8a", 0, 0, 0.2824]], "relaxed_in": "r²SCAN", "starting_structure": "a calculated one, made by putting other elements into a structure from the Materials Project or the Crystallography Open Database and relaxing it with the learned potential PET-OMat"}, "values": {"sites": {"Ba": {"Vzz_1e21_V_per_m2": -13.1, "asymmetry": 0.72, "isotope": "137Ba", "quadrupole_coupling_size_MHz": 75.0, "highest_NQR_line_MHz": 40.6}, "Pd": {"Vzz_1e21_V_per_m2": -10.8, "asymmetry": 0.77, "isotope": "105Pd", "quadrupole_coupling_size_MHz": 172, "highest_NQR_line_MHz": 47.4}, "Ga": {"Vzz_1e21_V_per_m2": -4.5, "asymmetry": 0.61, "Vzz_axis": "towards a neighbouring Pd", "isotope": "69Ga", "quadrupole_coupling_size_MHz": 18.6, "highest_NQR_line_MHz": 9.87}}}, "ground_state": {"method": "r²SCAN", "program": "our DFT code", "energy_above_hull_meV_per_atom": 20, "magnetic_order": "none"}, "notes_on_the_results": {"notes": ["By Löwdin's projections, Ga's p orbital along the axis of Vzz holds 0.82 electrons, and the two across it 0.74 each on average. These counts move charge from anions to cations, so they compare only between sites with like neighbours, and to about 0.03 electron. In our tests an imbalance of under 0.2 electron followed the gradient poorly.", "At Ba and Pd, a coarser mesh of k-points may change the gradient by up to a quarter, or by 0.04 × 10²¹ V/m² where it is small."]}, "run_times": {"this_property": ["Our DFT code, r²SCAN single point with electric field gradients, 2 runs (10 atoms): 26 s (672 k-points) and 48 s (1,536 k-points) on 16 vCPUs (AMD EPYC).", "Our DFT code, r²SCAN single point (10 atoms, 375 k-points): 72 s on 4 vCPUs (AMD EPYC).", "Together these used 25 vCPU-minutes."]}}